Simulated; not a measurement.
{"formula": "GdTiO3", "space_group": "Pnma", "property": "core-level binding energy in X-ray photoemission", "of": {"line": "O 1s"}, "method": {"name": "r²SCAN+U (U = 1.4 eV on Ti) without the valence electrons' spin–orbit coupling, with a core electron taken out of one atom in a supercell of 80 atoms, and the valence electrons relaxed (ΔSCF)", "program": "dft", "known_error": "We have set no line with a U against a measurement. Without one, r²SCAN's own energies in crystals with a gap were usually too high, by up to 1.3 eV for a 1s line and 3.8 for others."}, "notes": ["The spins were started in the crystal's ferrimagnetic order.", "Counted from the valence band's top, an energy tells as much of that top as of the atom's charge, and a spectrum that is counted from the Fermi level would lie higher.", "The sites of O are numbered as the structure lists them, and a value without a site is the mean over its atoms.", "The energies are the calculation's own, with no measured line to set their scale. In the supercell, the DFT code's search for a lower state of the electrons was off. Satellites, vibrations and surfaces are left out.", "The remaining notes are on the crystal's structure and ground state.", "In our tests on oxides, the gap in r²SCAN with a U missed measured ones by 0.5 eV on average, and was about as often too wide as too narrow.", "r²SCAN+U can choose the wrong magnetic order, or give one to a crystal that really has none."], "caution": "The crystal's structure or ground state is in some doubt; see the notes after the results.", "structure": {"cell": {"a": 5.747, "b": 7.658, "c": 5.39}, "sites": [["Gd", "4c", 0.0733, 0.25, 0.4778], ["Ti", "4a", 0, 0, 0], ["O", "4c", 0.4643, 0.25, 0.6157], ["O", "8d", 0.1921, 0.5551, 0.6933]], "relaxed_in": "r²SCAN+U (U = 1.4 eV on Ti)", "starting_structure": "a calculated one from the Materials Project"}, "values": {"binding_energy_from_the_valence_band_top_eV": 530.38, "binding_energy_from_the_valence_band_top_by_site_eV": {"O1": 530.39, "O2": 530.37}, "counted_from": "the valence band's top"}, "ground_state": {"method": "r²SCAN+U", "program": "dft", "energy_above_hull_meV_per_atom": 0, "magnetic_order": "ferrimagnetic"}, "notes_on_the_results": {"notes": ["The same calculation in plain r²SCAN gives a mean of 530.86 eV.", "The hole leaves the supercell charged. The DFT code adds 0.36 eV for its periodic images, with the electrons' permittivity of 5.8 to 6.0 that it gives in PBEsol+U.", "The remaining notes are on the crystal's structure and ground state.", "The lowest calculated mixture of competing phases rests on the fitted energy of Ti, with which that metal's compounds are usually off by 0.1 eV for each of its atoms, and seldom by over 0.3. Alloys and other metal-rich compounds of Ti are left out in r²SCAN+U, and one of them might lower the mixture."]}, "run_times": {"this_property": ["r²SCAN+U single point (20 atoms, 32 k-points, spin-polarised): 25 s on 4 vCPUs (AMD EPYC).", "PBEsol+U DFPT permittivity and Born charges with their ground state (20 atoms, 144 k-points, spin-polarised): 9.1 min on 16 vCPUs (AMD EPYC).", "pydefect, image-charge correction: 1 s on 4 vCPUs (AMD EPYC).", "r²SCAN+U ΔSCF core-level binding energy from a ground state and a core-hole run, 2 runs (80 atoms, 2×2×2 k-mesh, spin-polarised): 3.7 to 4.7 min each on 16 vCPUs (AMD EPYC).", "r²SCAN single point (20 atoms, 32 k-points, spin-polarised): 41 s on 4 vCPUs (AMD EPYC).", "r²SCAN ΔSCF core-level binding energy from a ground state and a core-hole run, 2 runs (80 atoms, 2×2×2 k-mesh, spin-polarised): 4.0 to 7.0 min each on 16 vCPUs (AMD EPYC).", "Together these used 7.7 vCPU-hours."]}}